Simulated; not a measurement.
{"formula": "Sc5AuAl4", "space_group": "P4/mmm", "property": "optical response and colour of a metal", "method": {"name": "r²SCAN", "program": "dft", "known_error": "In our tests on 21 metals, its reflectance near 633 nm missed the measured one by 4 percentage points in the median, but by 19 to 28 in copper, TiN and AuAl₂, and in an earlier test by 38 in VN."}, "notes": ["The spectrum is that of independent particles, without local fields or spin–orbit coupling. The free electrons' damping isn't calculated, but taken as 0.1 eV. The transitions between bands are smeared by 0.1 eV, and their lifetimes, which would smooth peaks and dips, are left out.", "A reflectance is a flat surface's at normal incidence, and the colour is that of its mirror reflection in daylight. They and ε are means over polarisations. The film is free-standing and has that mean ε, and the sunlight is AM1.5G. The sphere is far smaller than the wavelength, and a value for a range is a mean over photon energy.", "The lowest plasmon is taken as the first energy at which ε₁ rises through zero with an ε₂ under 2, or under 5 if that zero is sharp. The strongest peak of energy loss can lie far higher. Over 8 eV ε₁ often grazes zero, so the plasmon can be many eV wide, and another zero could have counted. Its energy hasn't been tested against measurement."], "values": {"unscreened_plasma_energy_of_free_electrons_eV": 3.06, "least_unscreened_plasma_energy_over_polarisations_eV": 1.74, "polarisation_of_plasmon_and_onset": "across c", "lowest_plasmon_eV": 14.02, "interband_onset_eV": null, "reflectance_percent": {"450 nm": 53, "550 nm": 56, "633 nm": 59, "650 nm": 59}, "permittivity_at_633_nm": {"ε1": -2.5, "ε2": 24}, "interband_ε2": {"0.5 eV": 37, "0.75 eV": 35, "1 eV": 28, "1.25 eV": 28, "1.5 eV": 31, "2 eV": 23, "3 eV": 12, "5 eV": 6.4}, "plasmonic_quality_−ε1/ε2_at_633_nm": 0.1, "colour_CIELAB": {"L*": 80, "a*": 0, "b*": 3, "C*": 3}, "sunlight_absorbed_by_an_opaque_piece_percent": 43, "daylight_through_a_10_nm_film_percent": 22, "width_of_hyperbolic_range_eV": 0.0, "absorption_of_a_small_sphere_in_water_um2_per_um3": {"400 to 700 nm": 16, "700 to 1350 nm": 4.4}, "mean_interband_ε2_from_800_to_2500_nm": 30}, "structure": {"cell": {"a": 3.396, "c": 16.721}, "sites": [["Sc", "1a", 0, 0, 0], ["Sc", "2g", 0, 0, 0.1991], ["Sc", "2g", 0, 0, 0.4014], ["Au", "1d", 0.5, 0.5, 0.5], ["Al", "2h", 0.5, 0.5, 0.0994], ["Al", "2h", 0.5, 0.5, 0.2983]], "relaxed_in": "r²SCAN", "starting_structure": "a calculated one from the Alexandria database"}, "ground_state": {"method": "r²SCAN", "program": "dft", "energy_above_hull_meV_per_atom": 26, "magnetic_order": "none"}, "notes_on_the_results": {"notes": ["The free electrons' plasma energy is 3.06 eV (3.5 across c and 1.7 along c). The plasmon is given for light polarised across c, where the crystal conducts best. That polarisation's ε₁ first rises through zero at 0.68 eV, but with an ε₂ of 32 that is too damped to count as a plasmon. The lowest zero that is sharp, or has little loss, is the plasmon at 14.02 eV.", "Up to 8 eV, the mean ε₂ of the transitions between bands has a local peak of 12 at 6.1 eV. For light polarised across c, the ε₂ of the transitions between bands is already over 1 at 0.3 eV, the lowest energy that is looked at, so no onset is given. A clear window, in which it stays under 1 just above the plasmon, is looked for only where the plasmon lies under 5 eV.", "Between 0.5 and 5 eV, a small sphere of it in water absorbs with its most prominent peak at 4.48 eV, where its cross-section for each volume is 67 μm² per μm³ and ε is −1.7 + 6.4i for the polarisation that absorbs most. The sphere's plasmon needs ε₁ near −3.5 and a small ε₂.", "From 0.3 eV, the lowest energy that is looked at, to 0.67 eV, ε₁ is negative for one polarisation and positive for another, and that is the widest of several such stretches. But to count as hyperbolic it has to be larger in size than ε₂ in both, and no such range is 0.05 eV wide. Within that stretch it comes nearest at 0.30 eV, where ε is −95 + 74i across c and 27 + 95i along c."]}, "run_times": {"this_property": ["r²SCAN single point with independent-particle optics (10 atoms, 324 k-points, 162-point k-mesh for the optics, 127 bands, k·p interpolation between the k-points): 1.8 min on 4 vCPUs (AMD EPYC)."]}}